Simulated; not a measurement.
{"series": "on several surfaces: first GaMe₃ binds at X–H and loses Me as CH₄; and in this step the grafted group loses Me as CH₄ to another X–H", "what_changes": "the surface", "about": "These values are gathered from the members' own records, and the series may have further members that aren't given here. A pair of members is compared in the methods that have both. The methods disagree on it if two put it in opposite orders, each by more than any stated margin, and it's otherwise too close to tell if one is within that margin. Signs are counted likewise. A percentage is null where the mean size is within the margin. Agreement between methods doesn't show that they're right.", "quantities": [{"quantity": "the barrier from the lowest earlier minimum on the surface to the saddle, in eV", "methods_and_checks": [{"for": ["GaN(10-10), with one NH₂ on each top Ga and one H on each top N", "amorphous InGaZnO₄ with 6.9 OH per nm²", "hydroxylated bixbyite In₂O₃(111), with 3.4 bridging OH per nm²", "hydroxylated rutile SnO₂(110), with 4.7 terminal OH and 4.7 bridging OH per nm²", "hydroxylated wurtzite ZnO(0001), with 5.6 bridging OH per nm²", "hydroxylated α-Al₂O₃(0001), with 15.3 bridging OH per nm²", "hydroxylated β-Ga₂O₃(010), with 5.8 terminal OH and 5.8 bridging OH per nm²"], "about": "Plane-wave PAW DFT on slabs in the DFT code, with no zero-point terms. A learned potential proposed the structures, r²SCAN+rVV10 converged them, and any other method is a single point on those. This sort of step missed our check against measurements. Against 4 measured apparent activation energies, of silanes with silica's OH and of water with Al–CH₃, with zero-point terms added, r²SCAN+rVV10 was off by 0.27 eV on average (31% of their mean size), and too low in 2. On the same structures the error was 0.26 eV (30%) in HSE06-D3(BJ), 0.28 eV (33%) in rev-vdW-DF2, 0.48 eV (56%) in RPBE. Of 5 differences over 0.3 eV between those cases, r²SCAN+rVV10 had the right sign in 3, and was off by 0.45 eV (55%) on average. One reference was measured in supercritical CO₂, and one is our slope through two measured rates. No barrier of a metal precursor, or on a nitride, was checked. As a rough test of energies, one molecule's ligand exchanges in r²SCAN+rVV10 released this share of a whole cycle's measured heat, which includes the film's condensation: 72% for Al₂O₃. RPBE has no dispersion term, so can put a state that dispersion binds, as it does a large adsorbed molecule, far too high. The methods' agreement is therefore also counted without it."}, {"for": ["amorphous SiO₂ with 4.1 OH per nm²"], "about": "Plane-wave PAW DFT on slabs in the DFT code, with no zero-point terms. A learned potential proposed the structures, r²SCAN+rVV10 converged them, and any other method is a single point on those. This sort of step missed our check against measurements. Against 4 measured apparent activation energies, of silanes with silica's OH and of water with Al–CH₃, with zero-point terms added, r²SCAN+rVV10 was off by 0.27 eV on average (31% of their mean size), and too low in 2. On the same structures the error was 0.26 eV (30%) in HSE06-D3(BJ), 0.28 eV (33%) in rev-vdW-DF2, 0.48 eV (56%) in RPBE. Of 5 differences over 0.3 eV between those cases, r²SCAN+rVV10 had the right sign in 3, and was off by 0.45 eV (55%) on average. One reference was measured in supercritical CO₂, and one is our slope through two measured rates. No barrier of a metal precursor, or on a nitride, was checked. As a rough test of energies, one molecule's ligand exchanges in r²SCAN+rVV10 released this share of a whole cycle's measured heat, which includes the film's condensation: 72% for Al₂O₃. RPBE has no dispersion term, so can put a state that dispersion binds, as it does a large adsorbed molecule, far too high. The methods' agreement is therefore also counted without it. A value “on a cluster” is a hybrid's on the slab, corrected to the named method on a cluster that is cut from it, and so isn't independent of that hybrid's."}], "members": [{"member": "GaN(10-10), with one NH₂ on each top Ga and one H on each top N", "note": "Its value was withheld."}, {"member": "amorphous InGaZnO₄ with 6.9 OH per nm²", "note": "Its own record lists a doubt. It lies at whichever site of one amorphous patch its own search chose, so a difference from another member can be that of their sites.", "r²SCAN+rVV10": 1.32, "HSE06-D3(BJ)": 1.46, "rev-vdW-DF2": 1.41, "RPBE": 1.87, "ωB97M-V": 1.61}, {"member": "amorphous SiO₂ with 4.1 OH per nm²", "note": "Its first exchange was kept to paired silanols, and so may be at another site than that exchange's own record has. It lies at whichever site of one amorphous patch its own search chose, so a difference from another member can be that of their sites.", "r²SCAN+rVV10": 1.25, "CCSD(T) on a cluster": 1.43, "HSE06-D3(BJ)": 1.29, "rev-vdW-DF2": 1.24, "RPBE": 1.24, "ωB97M-V": 1.42}, {"member": "hydroxylated bixbyite In₂O₃(111), with 3.4 bridging OH per nm²", "note": "Its own record lists a doubt. Its step draws two distant sites together, and its energies may be far lower at a closer pair.", "r²SCAN+rVV10": 1.5, "HSE06-D3(BJ)": 1.62, "rev-vdW-DF2": 1.38, "RPBE": 1.39, "ωB97M-V": 1.75}, {"member": "hydroxylated rutile SnO₂(110), with 4.7 terminal OH and 4.7 bridging OH per nm²", "note": "Its own record lists a doubt.", "r²SCAN+rVV10": 1.28, "HSE06-D3(BJ)": 1.36, "rev-vdW-DF2": 1.22, "RPBE": 1.23, "ωB97M-V": 1.48}, {"member": "hydroxylated wurtzite ZnO(0001), with 5.6 bridging OH per nm²", "note": "Its own record lists a doubt. Its step draws two distant sites together, and its energies may be far lower at a closer pair.", "r²SCAN+rVV10": 1.09, "HSE06-D3(BJ)": 1.18, "rev-vdW-DF2": 1.1, "RPBE": 1.24, "ωB97M-V": 1.29}, {"member": "hydroxylated α-Al₂O₃(0001), with 15.3 bridging OH per nm²", "r²SCAN+rVV10": 1.31, "HSE06-D3(BJ)": 1.38, "rev-vdW-DF2": 1.25, "RPBE": 1.25, "ωB97M-V": 1.48}, {"member": "hydroxylated β-Ga₂O₃(010), with 5.8 terminal OH and 5.8 bridging OH per nm²", "r²SCAN+rVV10": 0.78, "HSE06-D3(BJ)": 0.83, "rev-vdW-DF2": 0.77, "RPBE": 0.66, "ωB97M-V": 0.95}], "agreement": {"margin": 0.03, "all methods but RPBE and CCSD(T) on a cluster": {"on_each_member's_sign": {"agree": 7, "disagree": 0}, "on_each_pair's_order": {"agree": 16, "disagree": 0, "too_close_to_tell": 5}}, "all methods": {"on_each_member's_sign": {"agree": 7, "disagree": 0}, "on_each_pair's_order": {"agree": 13, "disagree": 1, "too_close_to_tell": 7}}, "HSE06-D3(BJ) against r²SCAN+rVV10": {"on_each_member's_sign": {"agree": 7, "disagree": 0}, "on_each_pair's_order": {"agree": 18, "disagree": 0, "too_close_to_tell": 3}, "mean_difference": 0.0843, "mean_absolute_difference_as_percent_of_the_mean_size": 6.9, "mean_absolute_difference_in_changes_between_members_as_percent_of_their_mean_size": 17.2}, "rev-vdW-DF2 against r²SCAN+rVV10": {"on_each_member's_sign": {"agree": 7, "disagree": 0}, "on_each_pair's_order": {"agree": 16, "disagree": 0, "too_close_to_tell": 5}, "mean_difference": -0.0229, "mean_absolute_difference_as_percent_of_the_mean_size": 4.2, "mean_absolute_difference_in_changes_between_members_as_percent_of_their_mean_size": 30.6}, "ωB97M-V against r²SCAN+rVV10": {"on_each_member's_sign": {"agree": 7, "disagree": 0}, "on_each_pair's_order": {"agree": 18, "disagree": 0, "too_close_to_tell": 3}, "mean_difference": 0.207, "mean_absolute_difference_as_percent_of_the_mean_size": 17.0, "mean_absolute_difference_in_changes_between_members_as_percent_of_their_mean_size": 20.5}, "RPBE against r²SCAN+rVV10": {"on_each_member's_sign": {"agree": 7, "disagree": 0}, "on_each_pair's_order": {"agree": 13, "disagree": 1, "too_close_to_tell": 7}, "mean_difference": 0.05, "mean_absolute_difference_as_percent_of_the_mean_size": 12.3, "mean_absolute_difference_in_changes_between_members_as_percent_of_their_mean_size": 96.3}}}, {"quantity": "the largest rise on the whole way from the reactants to the products, any desorption included, in eV", "methods_and_checks": [{"for": ["GaN(10-10), with one NH₂ on each top Ga and one H on each top N", "amorphous InGaZnO₄ with 6.9 OH per nm²", "hydroxylated bixbyite In₂O₃(111), with 3.4 bridging OH per nm²", "hydroxylated rutile SnO₂(110), with 4.7 terminal OH and 4.7 bridging OH per nm²", "hydroxylated wurtzite ZnO(0001), with 5.6 bridging OH per nm²", "hydroxylated α-Al₂O₃(0001), with 15.3 bridging OH per nm²", "hydroxylated β-Ga₂O₃(010), with 5.8 terminal OH and 5.8 bridging OH per nm²"], "about": "Plane-wave PAW DFT on slabs in the DFT code, with no zero-point terms. A learned potential proposed the structures, r²SCAN+rVV10 converged them, and any other method is a single point on those. This sort of step missed our check against measurements. Against 4 measured apparent activation energies, of silanes with silica's OH and of water with Al–CH₃, with zero-point terms added, r²SCAN+rVV10 was off by 0.27 eV on average (31% of their mean size), and too low in 2. On the same structures the error was 0.26 eV (30%) in HSE06-D3(BJ), 0.28 eV (33%) in rev-vdW-DF2, 0.48 eV (56%) in RPBE. Of 5 differences over 0.3 eV between those cases, r²SCAN+rVV10 had the right sign in 3, and was off by 0.45 eV (55%) on average. One reference was measured in supercritical CO₂, and one is our slope through two measured rates. No barrier of a metal precursor, or on a nitride, was checked. As a rough test of energies, one molecule's ligand exchanges in r²SCAN+rVV10 released this share of a whole cycle's measured heat, which includes the film's condensation: 72% for Al₂O₃. RPBE has no dispersion term, so can put a state that dispersion binds, as it does a large adsorbed molecule, far too high. The methods' agreement is therefore also counted without it."}, {"for": ["amorphous SiO₂ with 4.1 OH per nm²"], "about": "Plane-wave PAW DFT on slabs in the DFT code, with no zero-point terms. A learned potential proposed the structures, r²SCAN+rVV10 converged them, and any other method is a single point on those. This sort of step missed our check against measurements. Against 4 measured apparent activation energies, of silanes with silica's OH and of water with Al–CH₃, with zero-point terms added, r²SCAN+rVV10 was off by 0.27 eV on average (31% of their mean size), and too low in 2. On the same structures the error was 0.26 eV (30%) in HSE06-D3(BJ), 0.28 eV (33%) in rev-vdW-DF2, 0.48 eV (56%) in RPBE. Of 5 differences over 0.3 eV between those cases, r²SCAN+rVV10 had the right sign in 3, and was off by 0.45 eV (55%) on average. One reference was measured in supercritical CO₂, and one is our slope through two measured rates. No barrier of a metal precursor, or on a nitride, was checked. As a rough test of energies, one molecule's ligand exchanges in r²SCAN+rVV10 released this share of a whole cycle's measured heat, which includes the film's condensation: 72% for Al₂O₃. RPBE has no dispersion term, so can put a state that dispersion binds, as it does a large adsorbed molecule, far too high. The methods' agreement is therefore also counted without it. A value “on a cluster” is a hybrid's on the slab, corrected to the named method on a cluster that is cut from it, and so isn't independent of that hybrid's."}], "members": [{"member": "GaN(10-10), with one NH₂ on each top Ga and one H on each top N", "note": "Its value was withheld."}, {"member": "amorphous InGaZnO₄ with 6.9 OH per nm²", "note": "Its own record lists a doubt. It lies at whichever site of one amorphous patch its own search chose, so a difference from another member can be that of their sites.", "r²SCAN+rVV10": 1.32, "HSE06-D3(BJ)": 1.46, "rev-vdW-DF2": 1.41, "RPBE": 1.87, "ωB97M-V": 1.61}, {"member": "amorphous SiO₂ with 4.1 OH per nm²", "note": "Its first exchange was kept to paired silanols, and so may be at another site than that exchange's own record has. It lies at whichever site of one amorphous patch its own search chose, so a difference from another member can be that of their sites.", "r²SCAN+rVV10": 1.25, "CCSD(T) on a cluster": 1.43, "HSE06-D3(BJ)": 1.29, "rev-vdW-DF2": 1.24, "RPBE": 1.24, "ωB97M-V": 1.42}, {"member": "hydroxylated bixbyite In₂O₃(111), with 3.4 bridging OH per nm²", "note": "Its own record lists a doubt. Its step draws two distant sites together, and its energies may be far lower at a closer pair.", "r²SCAN+rVV10": 1.5, "HSE06-D3(BJ)": 1.62, "rev-vdW-DF2": 1.38, "RPBE": 1.39, "ωB97M-V": 1.75}, {"member": "hydroxylated rutile SnO₂(110), with 4.7 terminal OH and 4.7 bridging OH per nm²", "note": "Its own record lists a doubt.", "r²SCAN+rVV10": 1.28, "HSE06-D3(BJ)": 1.36, "rev-vdW-DF2": 1.22, "RPBE": 1.23, "ωB97M-V": 1.48}, {"member": "hydroxylated wurtzite ZnO(0001), with 5.6 bridging OH per nm²", "note": "Its own record lists a doubt. Its step draws two distant sites together, and its energies may be far lower at a closer pair.", "r²SCAN+rVV10": 1.09, "HSE06-D3(BJ)": 1.18, "rev-vdW-DF2": 1.1, "RPBE": 1.24, "ωB97M-V": 1.29}, {"member": "hydroxylated α-Al₂O₃(0001), with 15.3 bridging OH per nm²", "r²SCAN+rVV10": 1.31, "HSE06-D3(BJ)": 1.38, "rev-vdW-DF2": 1.25, "RPBE": 1.25, "ωB97M-V": 1.48}, {"member": "hydroxylated β-Ga₂O₃(010), with 5.8 terminal OH and 5.8 bridging OH per nm²", "r²SCAN+rVV10": 0.78, "HSE06-D3(BJ)": 0.83, "rev-vdW-DF2": 0.77, "RPBE": 0.66, "ωB97M-V": 0.95}], "agreement": {"margin": 0.03, "all methods but RPBE and CCSD(T) on a cluster": {"on_each_member's_sign": {"agree": 7, "disagree": 0}, "on_each_pair's_order": {"agree": 16, "disagree": 0, "too_close_to_tell": 5}}, "all methods": {"on_each_member's_sign": {"agree": 7, "disagree": 0}, "on_each_pair's_order": {"agree": 13, "disagree": 1, "too_close_to_tell": 7}}, "HSE06-D3(BJ) against r²SCAN+rVV10": {"on_each_member's_sign": {"agree": 7, "disagree": 0}, "on_each_pair's_order": {"agree": 18, "disagree": 0, "too_close_to_tell": 3}, "mean_difference": 0.0843, "mean_absolute_difference_as_percent_of_the_mean_size": 6.9, "mean_absolute_difference_in_changes_between_members_as_percent_of_their_mean_size": 17.2}, "rev-vdW-DF2 against r²SCAN+rVV10": {"on_each_member's_sign": {"agree": 7, "disagree": 0}, "on_each_pair's_order": {"agree": 16, "disagree": 0, "too_close_to_tell": 5}, "mean_difference": -0.0229, "mean_absolute_difference_as_percent_of_the_mean_size": 4.2, "mean_absolute_difference_in_changes_between_members_as_percent_of_their_mean_size": 30.6}, "ωB97M-V against r²SCAN+rVV10": {"on_each_member's_sign": {"agree": 7, "disagree": 0}, "on_each_pair's_order": {"agree": 18, "disagree": 0, "too_close_to_tell": 3}, "mean_difference": 0.207, "mean_absolute_difference_as_percent_of_the_mean_size": 17.0, "mean_absolute_difference_in_changes_between_members_as_percent_of_their_mean_size": 20.5}, "RPBE against r²SCAN+rVV10": {"on_each_member's_sign": {"agree": 7, "disagree": 0}, "on_each_pair's_order": {"agree": 13, "disagree": 1, "too_close_to_tell": 7}, "mean_difference": 0.05, "mean_absolute_difference_as_percent_of_the_mean_size": 12.3, "mean_absolute_difference_in_changes_between_members_as_percent_of_their_mean_size": 96.3}}}, {"quantity": "the reaction energy, in eV", "methods_and_checks": [{"for": ["GaN(10-10), with one NH₂ on each top Ga and one H on each top N", "amorphous InGaZnO₄ with 6.9 OH per nm²", "hydroxylated bixbyite In₂O₃(111), with 3.4 bridging OH per nm²", "hydroxylated rutile SnO₂(110), with 4.7 terminal OH and 4.7 bridging OH per nm²", "hydroxylated wurtzite ZnO(0001), with 5.6 bridging OH per nm²", "hydroxylated α-Al₂O₃(0001), with 15.3 bridging OH per nm²", "hydroxylated β-Ga₂O₃(010), with 5.8 terminal OH and 5.8 bridging OH per nm²"], "about": "Plane-wave PAW DFT on slabs in the DFT code, with no zero-point terms. A learned potential proposed the structures, r²SCAN+rVV10 converged them, and any other method is a single point on those. This sort of step missed our check against measurements. Against 4 measured apparent activation energies, of silanes with silica's OH and of water with Al–CH₃, with zero-point terms added, r²SCAN+rVV10 was off by 0.27 eV on average (31% of their mean size), and too low in 2. On the same structures the error was 0.26 eV (30%) in HSE06-D3(BJ), 0.28 eV (33%) in rev-vdW-DF2, 0.48 eV (56%) in RPBE. Of 5 differences over 0.3 eV between those cases, r²SCAN+rVV10 had the right sign in 3, and was off by 0.45 eV (55%) on average. One reference was measured in supercritical CO₂, and one is our slope through two measured rates. No barrier of a metal precursor, or on a nitride, was checked. As a rough test of energies, one molecule's ligand exchanges in r²SCAN+rVV10 released this share of a whole cycle's measured heat, which includes the film's condensation: 72% for Al₂O₃. RPBE has no dispersion term, so can put a state that dispersion binds, as it does a large adsorbed molecule, far too high. The methods' agreement is therefore also counted without it."}, {"for": ["amorphous SiO₂ with 4.1 OH per nm²"], "about": "Plane-wave PAW DFT on slabs in the DFT code, with no zero-point terms. A learned potential proposed the structures, r²SCAN+rVV10 converged them, and any other method is a single point on those. This sort of step missed our check against measurements. Against 4 measured apparent activation energies, of silanes with silica's OH and of water with Al–CH₃, with zero-point terms added, r²SCAN+rVV10 was off by 0.27 eV on average (31% of their mean size), and too low in 2. On the same structures the error was 0.26 eV (30%) in HSE06-D3(BJ), 0.28 eV (33%) in rev-vdW-DF2, 0.48 eV (56%) in RPBE. Of 5 differences over 0.3 eV between those cases, r²SCAN+rVV10 had the right sign in 3, and was off by 0.45 eV (55%) on average. One reference was measured in supercritical CO₂, and one is our slope through two measured rates. No barrier of a metal precursor, or on a nitride, was checked. As a rough test of energies, one molecule's ligand exchanges in r²SCAN+rVV10 released this share of a whole cycle's measured heat, which includes the film's condensation: 72% for Al₂O₃. RPBE has no dispersion term, so can put a state that dispersion binds, as it does a large adsorbed molecule, far too high. The methods' agreement is therefore also counted without it. A value “on a cluster” is a hybrid's on the slab, corrected to the named method on a cluster that is cut from it, and so isn't independent of that hybrid's."}], "members": [{"member": "GaN(10-10), with one NH₂ on each top Ga and one H on each top N", "note": "Its own record lists a doubt.", "r²SCAN+rVV10": 0.59, "HSE06-D3(BJ)": 0.64, "rev-vdW-DF2": 0.43, "RPBE": -0.13, "ωB97M-V": 0.65}, {"member": "amorphous InGaZnO₄ with 6.9 OH per nm²", "note": "Its own record lists a doubt. It lies at whichever site of one amorphous patch its own search chose, so a difference from another member can be that of their sites.", "r²SCAN+rVV10": -0.13, "HSE06-D3(BJ)": -0.1, "rev-vdW-DF2": -0.19, "RPBE": -0.39, "ωB97M-V": 0.01}, {"member": "amorphous SiO₂ with 4.1 OH per nm²", "note": "Its first exchange was kept to paired silanols, and so may be at another site than that exchange's own record has. It lies at whichever site of one amorphous patch its own search chose, so a difference from another member can be that of their sites.", "r²SCAN+rVV10": -0.15, "HSE06-D3(BJ)": -0.13, "rev-vdW-DF2": -0.17, "RPBE": -0.46, "ωB97M-V": -0.17}, {"member": "hydroxylated bixbyite In₂O₃(111), with 3.4 bridging OH per nm²", "note": "Its own record lists a doubt. Its step draws two distant sites together, and its energies may be far lower at a closer pair.", "r²SCAN+rVV10": 0.5, "HSE06-D3(BJ)": 0.66, "rev-vdW-DF2": 0.34, "RPBE": -0.08, "ωB97M-V": 0.61}, {"member": "hydroxylated rutile SnO₂(110), with 4.7 terminal OH and 4.7 bridging OH per nm²", "note": "Its own record lists a doubt.", "r²SCAN+rVV10": 0.28, "HSE06-D3(BJ)": 0.39, "rev-vdW-DF2": 0.18, "RPBE": -0.24, "ωB97M-V": 0.38}, {"member": "hydroxylated wurtzite ZnO(0001), with 5.6 bridging OH per nm²", "note": "Its own record lists a doubt. Its step draws two distant sites together, and its energies may be far lower at a closer pair.", "r²SCAN+rVV10": 0.36, "HSE06-D3(BJ)": 0.5, "rev-vdW-DF2": 0.32, "RPBE": 0.01, "ωB97M-V": 0.45}, {"member": "hydroxylated α-Al₂O₃(0001), with 15.3 bridging OH per nm²", "r²SCAN+rVV10": -0.85, "HSE06-D3(BJ)": -0.8, "rev-vdW-DF2": -0.79, "RPBE": -1.13, "ωB97M-V": -0.81}, {"member": "hydroxylated β-Ga₂O₃(010), with 5.8 terminal OH and 5.8 bridging OH per nm²", "note": "In RPBE another of its products lies lower.", "r²SCAN+rVV10": -0.4, "HSE06-D3(BJ)": -0.35, "rev-vdW-DF2": -0.41, "RPBE": -0.92, "ωB97M-V": -0.33}], "agreement": {"margin": 0.03, "all methods but RPBE": {"on_each_member's_sign": {"agree": 7, "disagree": 0, "too_close_to_tell": 1}, "on_each_pair's_order": {"agree": 25, "disagree": 0, "too_close_to_tell": 3}}, "all methods": {"on_each_member's_sign": {"agree": 3, "disagree": 3, "too_close_to_tell": 2}, "on_each_pair's_order": {"agree": 24, "disagree": 3, "too_close_to_tell": 1}}, "HSE06-D3(BJ) against r²SCAN+rVV10": {"on_each_member's_sign": {"agree": 8, "disagree": 0}, "on_each_pair's_order": {"agree": 26, "disagree": 0, "too_close_to_tell": 2}, "mean_difference": 0.0763, "mean_absolute_difference_as_percent_of_the_mean_size": 18.7, "mean_absolute_difference_in_changes_between_members_as_percent_of_their_mean_size": 10.4}, "rev-vdW-DF2 against r²SCAN+rVV10": {"on_each_member's_sign": {"agree": 8, "disagree": 0}, "on_each_pair's_order": {"agree": 26, "disagree": 0, "too_close_to_tell": 2}, "mean_difference": -0.0612, "mean_absolute_difference_as_percent_of_the_mean_size": 18.7, "mean_absolute_difference_in_changes_between_members_as_percent_of_their_mean_size": 15.4}, "ωB97M-V against r²SCAN+rVV10": {"on_each_member's_sign": {"agree": 7, "disagree": 0, "too_close_to_tell": 1}, "on_each_pair's_order": {"agree": 27, "disagree": 0, "too_close_to_tell": 1}, "mean_difference": 0.0737, "mean_absolute_difference_as_percent_of_the_mean_size": 19.3, "mean_absolute_difference_in_changes_between_members_as_percent_of_their_mean_size": 9.7}, "RPBE against r²SCAN+rVV10": {"on_each_member's_sign": {"agree": 4, "disagree": 3, "too_close_to_tell": 1}, "on_each_pair's_order": {"agree": 24, "disagree": 3, "too_close_to_tell": 1}, "mean_difference": -0.443, "mean_absolute_difference_as_percent_of_the_mean_size": 108.6, "mean_absolute_difference_in_changes_between_members_as_percent_of_their_mean_size": 33.4}}}]}